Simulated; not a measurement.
{"property": "adsorption energy", "adsorbate": "EtOH", "adsorbate_name": "ethanol", "adsorbate_formula": "C2H6O", "surface": "bare Ru(10-10)", "series": ["Adsorption of water and the alcohols, ROH, on bare Ru(10-10), changing the group R"], "definition": "The energy of the slab with one adsorbate, less those of the relaxed clean slab and the free adsorbate, so that a negative one means binding. It has no zero-point, thermal or spin–orbit term.", "method": "Plane-wave PAW DFT, with a dipole correction and Gaussian smearing of 0.2 eV, extrapolated to none. r²SCAN+rVV10 relaxed the slabs at a cutoff of 570 eV with a Γ-centred 3×3 mesh. rev-vdW-DF2 and vdW-DF2 each relaxed the lowest structure and its references again, with no search of its own (so a looser form may be lower in it) and with the slab scaled to its own lattice, at 510 eV (570 for vdW-DF2). The free adsorbate is in a box, at Γ with 0.01 eV of smearing, relaxed from a conformer that the learned potential OrbMol chose. The DFT code's cutoffs are the middle of a smooth edge, and its single points have its search for lower electronic states. The slab's runs have no spin, though r²SCAN+rVV10 would lower the clean one's free energy at this smearing by 0.22 eV by making it magnetic, which is probably an artefact.", "slab": "The slab was cut from the bulk crystal, with 8 atomic layers. The lowest 4 are held at the bulk's places. Its cell has 64 Ru, and one adsorbate on one side, which is 1.09 per nm².", "search": "The learned potential PET-MAD with D3 and another learned potential proposed poses from 240 starts and 48 further moves. DFT took a few steps in 10 trials, and went on to relax 5. The search was for the whole molecule, and didn't look for its reactions, whose products may lie much lower. Starts were put in contact, so a barrier may lie between the gas and a structure here.", "known_errors": "Against 16 measured energies of NH₃ and small organic molecules on Cu, Ag, Au and Pt, r²SCAN+rVV10 failed our check. It missed them by 0.22 eV on average (31% of their mean), always binding too strongly, and changes between like cases by 0.22 eV (42%). The other methods' errors in the energies were 11% in rev-vdW-DF2, 34% in vdW-DF2 and 55% in RPBE (4 cases). Against the RPA on its own structures, on Cu, Ru, Mo and TiN, r²SCAN+rVV10 bound molecules more strongly by 0.42 eV on average (44%, in 38 cases), and atoms and radicals by 0.45 eV (12%, in 17). rev-vdW-DF2 did so by 21% and 13%. In 70 random cases, two searches that were at least as thorough as this one differed by over 0.05 eV in five (by up to 1.2 eV, or about 50%), and in a sixth only one of them found a minimum with the molecule whole. So a lower structure is missed in a few per cent or more. In 25 cases, 1.3 to 2 times the area moved the energy by 0.02 eV on average (1%), and 0.19 at most. On ten metallic faces two more held layers moved CO's and O's energies by 0.06 eV on average (2%), and by 0.13 at most.", "adsorption_energy_eV": {"r²SCAN+rVV10": -1.24, "rev-vdW-DF2": -1.02, "vdW-DF2": -0.77}, "agreement": "The 3 functionals agree on the sign. They span 0.47 eV, or 38% of r²SCAN+rVV10's value.", "log10_of_the_desorption_rate_per_s": {"about": "Only an estimate, which takes the binding energy for the barrier. Its prefactor of 1e16 per second is assumed, and could be off by two or three powers of ten. Each 0.1 eV of error in the energy is about another, and r²SCAN+rVV10 mostly binds too strongly, so the true rate is probably higher, and may lie outside the range. A reaction may come first.", "150 °C": {"r²SCAN+rVV10": 1, "range_over_the_functionals": [1, 7]}, "300 °C": {"r²SCAN+rVV10": 5, "range_over_the_functionals": [5, 9]}}, "in_r²SCAN+rVV10": {"geometry": {"about": "A bond here is a distance within 0.4 Å of the sum of two covalent radii, or 0.3 Å with H.", "binding": "Its O is bonded to 1 Ru of the surface; 1 of its H is bonded to 1 Ru of the surface.", "bonds_to_the_surface": {"adsorbate O (which had bonds to 1 C and 1 H) to surface Ru": {"ang": [2.21], "bond_index_ICOBI": [0.23]}, "adsorbate H (which had bonds to 1 C) to surface Ru": {"ang": [2.05], "bond_index_ICOBI": [0.06]}}, "height_of_its_lowest_O_over_the_outermost_Ru_ang": 2.18, "its_most_changed_bonds_free_and_adsorbed_ang": {"C–H": [[1.09, 1.12], [1.098, 1.09], [1.098, 1.094], [1.09, 1.093]], "C–O": [[1.426, 1.445]], "O–H": [[0.96, 0.971]]}, "angles_free_and_adsorbed_deg": {"at its bonded O": [[108.3], [110.3]]}, "largest_move_in_the_slab_but_for_H_ang": {"Ru": 0.03}, "shortest_distance_to_its_periodic_images_ang": 7.01}, "parts_of_the_energy_eV": {"straining_the_slab": 0.02, "straining_the_adsorbate": 0.08, "joining_the_two_in_those_shapes": -1.34}, "rVV10's_term_within_the_whole_eV": -0.35, "bader_charges_e": {"net_on_the_adsorbate's_atoms": 0.04, "at_its_closest_bonds_before_and_after": {"adsorbate O (which had bonds to 1 C and 1 H)": [-1.11, -1.13], "adsorbate H (which had bonds to 1 C)": [0.0, -0.02], "surface Ru": [-0.06, 0.12]}}, "dipole_of_the_free_adsorbate_debye": 1.54, "work_function_clean_and_covered_eV": [4.83, 3.71], "d_band_centre_of_the_clean_site_from_the_fermi_level_eV": {"Ru": -1.62}, "other_relaxed_structures": [{"binding": "Its O is bonded to 1 Ru of the surface.", "closest_bonds": ["adsorbate O (which had bonds to 1 C and 1 H) to surface Ru, 2.22 Å"], "energy_from_the_same_zero_eV": -1.19}, {"binding": "2 of its H are each bonded to 1 Ru of the surface.", "closest_bonds": ["adsorbate H (which had bonds to 1 C) to surface Ru, 2.03 Å", "adsorbate H (which had bonds to 1 C) to surface Ru, 2.03 Å"], "energy_from_the_same_zero_eV": -0.78}], "structure": {"about": "In Å, from the slab's nearest atom, with z along the outward normal.", "cell_ang": [[10.788, 0.0, 0.0], [-5.394, 8.504, 0.0], [0.0, 0.0, 29.0]], "adsorbate": ["C 0.37 0.03 2.76", "C 1.83 0.17 3.12", "O 2.71 -0.47 2.17", "H 0.09 -1.00 2.53", "H 0.12 0.73 1.91", "H -0.27 0.39 3.57", "H 2.14 1.21 3.13", "H 2.03 -0.27 4.10", "H 2.54 -1.43 2.15"], "nearest_atoms_of_the_slab": ["Ru 0.00 0.00 0.00", "Ru 2.72 0.00 0.01", "Ru 1.36 -2.15 -0.69", "Ru 1.36 2.13 -0.68", "Ru -1.34 2.13 -0.68", "Ru 4.07 -2.14 -0.69", "Ru -2.70 -0.01 -0.02", "Ru 5.43 0.00 -0.02", "Ru 2.71 -4.25 -0.01", "Ru -1.34 -2.14 -0.68"]}}, "as_the_other_functionals_relaxed_it": {"rev-vdW-DF2": {"lattice_longer_by_percent": 0.5, "binding": "Its O is bonded to 1 Ru of the surface.", "bond_from_its_O_to_Ru_ang": 2.22}, "vdW-DF2": {"lattice_longer_by_percent": 3.6, "binding": "Its O is bonded to 1 Ru of the surface.", "bond_from_its_O_to_Ru_ang": 2.32}}, "orbital_levels_from_the_vacuum_eV": {"about": "An empty level within 1.2 eV of the vacuum is left out.", "r²SCAN+rVV10": {"free_adsorbate": {"highest_filled": -6.51}}}, "runs_below": "They are those on the slab with its adsorbate, and any that ran out of memory. The references' had like inputs, and are left out with their warnings. The first steps were stopped after six on purpose, which the DFT code can call a failure.", "run_times": ["relaxations with a learned potential, and not DFT (73 atoms): 24 s on one shared H100.", "search for poses with the learned potential PET-MAD-S 1.6.0 and D3 (73 atoms): 690 s on 16 vCPUs (Intel Xeon).", "r²SCAN+rVV10 first steps from several poses in the DFT code, 3 runs (73 atoms): 1,183 to 3,565 s each on 8 vCPUs (AMD EPYC, Intel Xeon).", "r²SCAN+rVV10 relaxation, 4 runs (73 atoms): 366 to 1,654 s each on 8 vCPUs (Intel Xeon).", "run in the DFT code that needed more memory: 892 s on 8 vCPUs (Intel Xeon).", "r²SCAN+rVV10 single point (73 atoms): 997 s on 16 vCPUs (Intel Xeon).", "r²SCAN+rVV10 single point, 3 runs (73 atoms): 558 to 914 s each on 8 vCPUs (AMD EPYC, Intel Xeon).", "rev-vdW-DF2 relaxation (73 atoms): 965 s on 8 vCPUs (Intel Xeon).", "rev-vdW-DF2 single point (73 atoms): 198 s on 8 vCPUs (Intel Xeon).", "vdW-DF2 relaxation (73 atoms): 1,905 s on 8 vCPUs (Intel Xeon).", "vdW-DF2 single point (73 atoms): 220 s on 8 vCPUs (Intel Xeon)."]}